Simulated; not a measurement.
{"material": "amorphous SiO₂/largely crystalline HfO₂ with an oxide layer of 50% Ce and 50% Sn", "family": "dipole layers between amorphous silica and largely crystalline hafnia", "design": {"dopant": "Sn", "codopant": "Ce", "share": 50}, "added_cations_1e14_per_cm2": {"Ce": 3.63, "Sn": 3.63}, "method": "Learned potentials made this structure. NEP89 quenched the two films, and PET-MAD relaxed them, and then, with every mass set to 25 u, melted the middle of the stack at 5000 K, held it at 3200 K for 4.5 ps, cooled it to 1400 K in 9 ps and then to 100 K, and relaxed it. r²SCAN at 500 eV (PAW, Γ point, dipole correction) then relaxed it for up to 12 steps, towards 0.12 eV/Å. Atoms tagged 0 stayed where the potentials put them, and those tagged 2 moved as one body. The undoped stacks' and crystalline oxides' values were calculated beforehand in the DFT code, with the same PAW files. A threshold shift is the vacuum step of a blank, which is the same stack with a layer of HfO₂, less this stack's.", "check_against_measurements": "This method missed its check: for six elements, differences between mean shifts were 0.32 V off, where 0.25 was allowed and predicting no change gives 0.44. That supports a large change's direction, and not its size. The other quantities are unchecked. No measured shift was compared for Ce. No measured shift was compared for Sn.", "limits": "There is no silicon channel, gate metal or fixed charge, and the layer was put at the interface by hand. The potentials have no explicit long-range electrostatics. PET-MAD's energies favour large dipoles more than r²SCAN's do, so it probably exaggerates differences between layers. The slab's free faces can set its gap. The melt's height is fixed by an assumed volume for each oxide, which the added thickness mostly repeats.", "note": "This is one small glass. Its step scatters from glass to glass by 0.6 to 1.2 V, depending on the layer, so only the mean of many is a prediction. A state's shares are as the DFT code divides it among the atoms, and another division would give other shares.", "zero_of_the_shifts": "The blank only adds HfO₂ to HfO₂, which should shift nothing, yet its vacuum step lies 0.26 ± 0.05 V from that of the stack with no layer, for an unknown cause. So the zero of these shifts is unsure by about that much, and those from the blank were mostly more negative than the measured ones.", "threshold_shift_of_all_cells_V": {"mean": -0.331, "standard_error": 0.055, "cells": 119, "mean_from_the_stack_with_no_layer": -0.073}, "r2SCAN": {"vacuum_step_hafnia_less_silica_eV": -1.085, "slab_gap_eV": 1.438, "highest_filled_state_shares": {"O": 0.95, "Si": 0.0, "Hf": 0.04, "Sn": 0.0, "Ce": 0.0}, "lowest_empty_state_shares": {"O": 0.03, "Si": 0.0, "Hf": 0.0, "Sn": 0.0, "Ce": 0.96}, "threshold_shift_V": -0.82, "largest_force_left_eV_per_angstrom": 1.023, "dopants": {"Ce": {"effective_coordination_number": 5.08, "oxygen_bond_angstrom": 2.228, "share_of_its_oxygens_on_Si": 0.4, "share_of_its_oxygens_on_Hf": 0.6}, "Sn": {"effective_coordination_number": 4.79, "oxygen_bond_angstrom": 2.032, "share_of_its_oxygens_on_Si": 0.5, "share_of_its_oxygens_on_Hf": 0.6}}, "Si_O_Si_bridges": 39, "oxygens_on_one_Si": 18, "O_O_bonds": 0}, "structure_from_the_learned_potentials": {"cell_angstrom": [10.5, 10.5, 30.0], "elements": "O O O O O Si O Si O O O O Si O Si O Si O Si O O O O Si O Si Si Si O Si O O O Si O Si Si O Si Si O O Si O O Si O Si O O O O O O O Si Si O O O O Si O O O O O O Si O O Si O Hf O O O O Hf Hf O O Hf O O Hf O O Hf O Hf O O O O O Hf O Hf O O O O O O O Hf O O O Hf Hf Hf O O Hf O Hf Hf O O O Hf Hf Hf O O O O O O Hf Hf Hf O O Hf O O O O O O Hf O O O O O O O O Sn Ce O Ce Sn O Sn O O O O Ce Ce Sn O O", "tags": "000101110101011001100000000101101110000000101101110011000101111110111101122221211211221121212222121122221221211221121212221111222112111211111212111111111111111111111111", "positions_angstrom": [[1.98, 3.914, 8.209], [7.871, 2.614, 8.326], [5.545, 5.747, 6.83], [5.721, 8.759, 10.871], [4.013, 0.08, 6.25], [4.333, 7.988, 13.832], [3.592, 5.93, 10.163], [3.156, 7.161, 11.161], [9.98, 6.447, 5.449], [8.476, 4.408, 10.33], [4.756, 4.007, 8.598], [4.489, 2.01, 12.249], [0.583, 4.335, 8.938], [7.717, 9.597, 9.59], [6.432, 9.262, 12.258], [0.914, 9.46, 9.188], [7.845, 2.907, 6.711], [0.99, 0.46, 17.593], [2.393, 10.04, 9.731], [8.814, 4.104, 6.19], [8.344, 1.584, 5.876], [6.611, 7.559, 8.508], [1.002, 4.284, 5.795], [5.262, 9.753, 6.866], [1.362, 9.98, 6.674], [8.335, 0.04, 6.398], [10.143, 5.045, 6.289], [7.999, 1.538, 12.229], [5.351, 8.254, 6.243], [10.115, 0.987, 18.336], [7.052, 0.222, 12.148], [2.798, 0.661, 8.502], [4.226, 7.11, 12.444], [5.512, 3.28, 12.514], [2.745, 8.321, 14.168], [9.176, 7.733, 6.087], [5.084, 4.227, 7.029], [10.095, 8.07, 7.384], [2.203, 3.553, 6.62], [0.196, 9.522, 7.739], [6.27, 3.27, 6.461], [4.989, 9.603, 8.454], [2.982, 2.064, 11.625], [9.394, 0.018, 7.653], [8.539, 1.766, 10.713], [4.169, 4.382, 10.082], [2.123, 1.965, 6.316], [2.599, 4.282, 16.05], [7.044, 2.763, 12.629], [9.152, 6.97, 10.027], [6.756, 10.362, 6.738], [8.835, 9.25, 5.469], [1.746, 6.85, 11.935], [5.342, 9.199, 13.429], [10.26, 2.956, 9.111], [2.582, 0.539, 6.903], [6.294, 7.138, 6.96], [2.51, 0.564, 11.009], [7.734, 7.048, 6.279], [2.665, 4.998, 14.587], [5.345, 4.244, 11.199], [9.492, 5.6, 10.84], [5.494, 4.425, 20.034], [3.012, 8.594, 10.311], [3.122, 0.203, 15.668], [10.331, 5.324, 7.891], [3.03, 3.277, 10.532], [0.492, 5.087, 10.366], [8.736, 2.944, 9.646], [1.865, 2.228, 12.763], [3.7, 4.014, 6.212], [6.248, 8.909, 9.342], [8.81, 2.291, 20.97], [1.766, 7.36, 23.024], [5.263, 0.677, 24.551], [0.015, 0.991, 22.725], [5.262, 3.484, 24.489], [3.156, 5.365, 19.562], [8.766, 2.11, 23.019], [3.715, 9.006, 16.608], [3.78, 10.402, 18.138], [1.763, 0.678, 24.546], [3.547, 3.587, 20.385], [10.393, 9.505, 11.873], [5.267, 8.737, 24.497], [5.267, 7.361, 23.028], [3.298, 2.224, 18.932], [10.178, 2.602, 18.549], [3.516, 10.026, 24.123], [1.608, 7.453, 20.66], [0.017, 10.028, 24.121], [9.895, 0.154, 19.682], [3.515, 0.992, 22.731], [8.766, 5.925, 24.549], [5.261, 5.924, 24.551], [7.02, 8.769, 22.546], [10.452, 9.168, 16.662], [0.015, 6.244, 22.729], [10.315, 3.537, 20.389], [5.36, 7.322, 20.872], [1.764, 5.924, 24.544], [3.515, 6.244, 22.729], [1.762, 3.484, 24.484], [7.015, 6.245, 22.736], [5.792, 5.598, 17.284], [3.509, 3.514, 22.534], [0.013, 4.773, 24.113], [3.908, 3.415, 16.481], [0.015, 8.764, 22.543], [8.446, 4.628, 20.089], [9.048, 6.438, 19.356], [3.512, 4.774, 24.115], [5.264, 2.11, 23.022], [1.683, 2.817, 20.882], [5.478, 10.021, 20.454], [7.017, 10.027, 24.127], [3.817, 7.56, 18.273], [1.764, 2.109, 23.015], [6.998, 3.073, 20.335], [1.769, 8.735, 24.492], [8.764, 3.486, 24.488], [0.01, 3.515, 22.53], [1.886, 6.824, 18.672], [8.777, 7.033, 14.004], [0.412, 9.121, 20.509], [8.83, 7.818, 20.879], [7.014, 3.518, 22.536], [7.016, 0.995, 22.737], [8.767, 8.736, 24.501], [0.422, 9.807, 14.908], [7.468, 9.332, 18.585], [7.014, 4.775, 24.12], [6.849, 8.642, 20.382], [3.817, 0.412, 20.07], [5.834, 9.446, 16.603], [8.77, 0.678, 24.548], [5.071, 6.193, 19.189], [4.766, 7.528, 15.321], [5.04, 2.129, 20.921], [9.087, 0.409, 17.167], [10.495, 8.012, 18.709], [3.524, 8.768, 22.541], [8.544, 3.668, 16.015], [8.767, 7.364, 23.029], [9.244, 1.346, 13.213], [5.283, 4.023, 13.912], [7.77, 8.29, 12.495], [6.381, 1.801, 16.13], [7.365, 6.141, 14.892], [7.04, 6.951, 19.077], [2.047, 10.197, 20.547], [6.966, 1.918, 18.801], [1.742, 6.58, 13.888], [6.935, 7.447, 16.716], [9.358, 5.929, 12.406], [6.219, 3.816, 15.82], [6.986, 0.43, 17.465], [0.043, 6.399, 14.818], [2.786, 1.538, 17.076], [1.764, 8.242, 16.934], [1.501, 3.01, 16.166], [0.293, 5.258, 19.25], [1.92, 5.382, 17.065], [10.117, 4.426, 16.816], [0.692, 0.472, 13.256], [9.019, 8.728, 10.801], [8.898, 6.157, 17.39], [8.785, 8.343, 15.684]]}, "structure_after_r2SCAN": {"cell_angstrom": [10.5, 10.5, 30.0], "elements": "O O O O O Si O Si O O O O Si O Si O Si O Si O O O O Si O Si Si Si O Si O O O Si O Si Si O Si Si O O Si O O Si O Si O O O O O O O Si Si O O O O Si O O O O O O Si O O Si O Hf O O O O Hf Hf O O Hf O O Hf O O Hf O Hf O O O O O Hf O Hf O O O O O O O Hf O O O Hf Hf Hf O O Hf O Hf Hf O O O Hf Hf Hf O O O O O O Hf Hf Hf O O Hf O O O O O O Hf O O O O O O O O Sn Ce O Ce Sn O Sn O O O O Ce Ce Sn O O", "tags": "000101110101011001100000000101101110000000101101110011000101111110111101122221211211221121212222121122221221211221121212221111222112111211111212111111111111111111111111", "positions_angstrom": [[1.98, 3.914, 8.209], [7.871, 2.614, 8.326], [5.545, 5.747, 6.83], [5.658, 8.846, 10.831], [4.013, 0.08, 6.25], [4.156, 7.915, 13.605], [3.351, 5.852, 10.089], [2.941, 7.146, 11.021], [9.98, 6.447, 5.449], [8.501, 4.512, 10.263], [4.756, 4.007, 8.598], [4.433, 2.007, 12.216], [0.583, 4.335, 8.938], [7.673, 9.664, 9.538], [6.386, 9.337, 12.192], [0.914, 9.46, 9.188], [7.845, 2.907, 6.711], [0.246, 0.522, 16.828], [2.405, 10.022, 9.697], [8.814, 4.104, 6.19], [8.344, 1.584, 5.876], [6.611, 7.559, 8.508], [1.002, 4.284, 5.795], [5.262, 9.753, 6.866], [1.362, 9.98, 6.674], [8.335, 0.04, 6.398], [10.143, 5.045, 6.289], [7.91, 1.633, 12.305], [5.351, 8.254, 6.243], [9.411, 1.061, 17.66], [6.919, 0.334, 12.215], [2.798, 0.661, 8.502], [4.045, 7.087, 12.238], [5.391, 3.329, 12.448], [2.634, 8.548, 13.93], [9.176, 7.733, 6.087], [5.084, 4.227, 7.029], [10.095, 8.07, 7.384], [2.203, 3.553, 6.62], [0.196, 9.522, 7.739], [6.27, 3.27, 6.461], [4.989, 9.603, 8.454], [2.938, 1.998, 11.578], [9.394, 0.018, 7.653], [8.45, 1.899, 10.786], [4.052, 4.356, 10.033], [2.123, 1.965, 6.316], [1.974, 4.389, 15.548], [6.929, 2.86, 12.694], [9.232, 7.083, 9.943], [6.756, 10.362, 6.738], [8.835, 9.25, 5.469], [1.503, 7.142, 11.805], [5.371, 8.995, 13.398], [10.26, 2.956, 9.111], [2.582, 0.539, 6.903], [6.294, 7.138, 6.96], [2.588, 0.476, 10.997], [7.734, 7.048, 6.279], [2.109, 5.31, 14.223], [5.264, 4.251, 11.109], [9.527, 5.706, 10.768], [4.745, 4.519, 19.642], [3.012, 8.542, 10.124], [2.205, 0.294, 15.057], [10.331, 5.324, 7.891], [2.962, 3.206, 10.485], [0.513, 5.122, 10.346], [8.724, 3.001, 9.652], [1.766, 2.126, 12.677], [3.7, 4.014, 6.212], [6.234, 8.923, 9.322], [8.037, 2.329, 20.4], [0.998, 7.469, 22.48], [4.496, 0.786, 24.008], [-0.752, 1.1, 22.181], [4.494, 3.593, 23.946], [2.446, 5.486, 19.146], [7.999, 2.219, 22.475], [3.078, 9.012, 16.124], [2.97, 10.541, 17.516], [0.996, 0.786, 24.003], [2.795, 3.673, 19.874], [10.34, 9.981, 11.542], [4.499, 8.846, 23.954], [4.499, 7.47, 22.484], [2.533, 2.337, 18.382], [9.542, 2.652, 17.978], [2.749, 10.135, 23.579], [0.821, 7.543, 20.122], [-0.751, 10.137, 23.577], [9.254, 0.232, 19.017], [2.747, 1.101, 22.188], [7.998, 6.034, 24.005], [4.493, 6.033, 24.008], [6.252, 8.878, 22.003], [9.85, 9.119, 16.21], [-0.753, 6.353, 22.186], [9.574, 3.556, 19.837], [4.621, 7.446, 20.367], [0.996, 6.033, 24.001], [2.747, 6.353, 22.185], [0.994, 3.593, 23.94], [6.247, 6.354, 22.192], [5.137, 5.528, 16.964], [2.741, 3.623, 21.99], [-0.755, 4.882, 23.57], [3.233, 3.418, 15.956], [-0.753, 8.873, 22.0], [7.696, 4.674, 19.562], [8.323, 6.467, 18.873], [2.744, 4.883, 23.572], [4.496, 2.219, 22.479], [0.934, 2.859, 20.352], [4.691, 10.096, 19.784], [6.249, 10.136, 23.584], [3.158, 7.64, 17.778], [0.996, 2.218, 22.472], [6.242, 3.15, 19.791], [1.001, 8.844, 23.949], [7.996, 3.595, 23.944], [-0.758, 3.624, 21.987], [1.216, 6.862, 18.188], [8.457, 7.171, 13.828], [-0.364, 9.2, 19.957], [8.123, 7.928, 20.331], [6.246, 3.627, 21.993], [6.248, 1.104, 22.194], [7.999, 8.845, 23.957], [-0.151, 8.803, 14.162], [6.842, 9.494, 18.153], [6.246, 4.884, 23.576], [6.113, 8.757, 19.864], [3.041, 0.516, 19.503], [5.082, 9.47, 16.229], [8.002, 0.787, 24.005], [4.368, 6.261, 18.746], [4.308, 7.327, 15.099], [4.276, 2.19, 20.362], [8.36, 0.497, 16.537], [9.781, 8.069, 18.093], [2.756, 8.877, 21.998], [7.9, 3.569, 15.704], [7.999, 7.472, 22.485], [9.157, 1.394, 13.296], [4.955, 4.171, 13.734], [7.788, 8.438, 12.285], [5.621, 1.643, 15.518], [6.92, 6.276, 14.465], [6.321, 7.077, 18.6], [1.297, 10.245, 19.953], [6.176, 2.157, 18.107], [1.172, 7.023, 13.772], [6.258, 7.427, 16.265], [9.392, 6.088, 12.329], [5.646, 3.708, 15.683], [6.313, 0.466, 16.946], [-0.441, 6.41, 14.812], [2.1, 1.672, 16.502], [1.158, 8.196, 16.422], [0.841, 3.126, 15.555], [-0.428, 5.308, 18.769], [1.324, 5.339, 16.716], [9.49, 4.48, 16.319], [0.623, 0.435, 13.31], [9.07, 8.858, 10.666], [8.14, 6.124, 16.95], [8.084, 8.45, 15.45]]}, "run_times": ["melt and quench of 2 cells with the learned potential PET-MAD, 64 runs (168 atoms): 2,200 to 5,643 s each on 4 vCPUs (AMD EPYC, Intel Xeon).", "r²SCAN relaxation, 127 runs (168 atoms): 482 to 7,716 s each on 16 vCPUs (AMD EPYC, Intel Xeon).", "HSE06 single point, 4 runs (168 atoms): 494 to 1,278 s each on 16 vCPUs (AMD EPYC, Intel Xeon)."]}